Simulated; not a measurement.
{"formula": "KYVBr6", "space_group": "P-31c", "property": "electric field gradients and quadrupole couplings", "method": {"name": "r²SCAN+U+rVV10 (U = 1 eV on V)", "program": "dft", "known_error": "In our tests on 74 crystals, none a known magnet or with a U, 83 quadrupole couplings lay typically 10% from the measured ones, but small ones can be far off, and in four salts with nearly degenerate d orbitals Fe's Mössbauer splittings were mostly 1.6 to 3 times too large."}, "notes": ["The gradients are for atoms at rest. Vzz is the tensor's principal value of largest size. A coupling is the size of eQVzz/h, for the isotope's tabulated quadrupole moment Q (Stone, IAEA, INDC(NDS)-0833, 2021).", "The gradients are those of the magnetic state, whose order, uneven filling of the orbitals or slight distortion can give a site a gradient or an asymmetry that the structure's symmetry forbids. Where it makes a site's atoms differ, the largest is given. An NQR line leaves out the hyperfine field of that order, which would split it.", "The remaining notes are on the crystal's structure and ground state.", "In our tests on five chlorides and bromides, the gap in r²SCAN with a U was up to 1.5 eV too narrow.", "r²SCAN+U+rVV10 can choose the wrong magnetic order, or give one to a crystal that really has none."], "caution": "The crystal's structure or ground state is in some doubt; see the notes after the results.", "structure": {"cell": {"a": 7.011, "c": 13.975}, "sites": [["K", "2b", 0, 0, 0], ["Y", "2c", "1/3", "2/3", 0.25], ["V", "2d", "2/3", "1/3", 0.25], ["Br", "12i", 0.0146, 0.3737, 0.6378]], "relaxed_in": "r²SCAN+U+rVV10 (U = 1 eV on V)", "starting_structure": "a calculated one from the Alexandria database"}, "values": {"sites": {"K": {"Vzz_1e21_V_per_m2": -0.51, "asymmetry": 0.0, "isotope": "39K", "quadrupole_coupling_size_MHz": 0.738, "highest_NQR_line_MHz": 0.369}, "Y": {"Vzz_1e21_V_per_m2": 0.77, "asymmetry": 0.0}, "V": {"Vzz_1e21_V_per_m2": -0.157, "asymmetry": 0.0, "isotope": "51V", "quadrupole_coupling_size_MHz": 0.197, "highest_NQR_line_MHz": 0.042}, "Br": {"Vzz_1e21_V_per_m2": -11.7, "asymmetry": 0.47, "Vzz_axis": "at 90° to its shortest bond (to V)", "isotope": "79Br", "quadrupole_coupling_size_MHz": 87.2, "highest_NQR_line_MHz": 45.2}}}, "ground_state": {"method": "r²SCAN+U+rVV10", "program": "dft", "energy_above_hull_meV_per_atom": 30, "magnetic_order": "ferromagnetic", "kind_of_order_is_decided_in_this_method": false}, "notes_on_the_results": {"notes": ["By Löwdin's projections, Br's p orbital along the axis of Vzz holds 1.91 electrons, and the two across it 1.80 each on average. These counts move charge from anions to cations, so they compare only between sites with like neighbours, and to about 0.03 electron. In our tests an imbalance of under 0.2 electron followed the gradient poorly.", "The remaining notes are on the crystal's structure and ground state.", "The magnetic order is undecided, since the lowest states are too close to rank with confidence. The spins lie 7.0 Å or more apart and hardly couple, so they would be paramagnetic at all but the lowest temperatures."]}, "run_times": {"this_property": ["r²SCAN+U+rVV10 single point with electric field gradients (18 atoms, 75 k-points, spin-polarised): 30 s on 16 vCPUs (Intel Xeon).", "r²SCAN+U+rVV10 single point (18 atoms, 75 k-points, spin-polarised): 23 s on 16 vCPUs (AMD EPYC).", "Together these used 14 vCPU-minutes."]}}